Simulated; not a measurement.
{"formula": "Y3FeAl3Sn2", "space_group": "P-62m", "property": "relaxed structure and formation energy", "method": {"name": "r²SCAN", "program": "dft", "known_error": "On magnetic metals in our tests, it missed measured formation enthalpies by 0.08 eV per atom and volumes by 2% on average. Its competing phases and elements may have used any of our builds. Put on one zero, their energies agreed within 0.13 meV per atom in nine of ten, but about one magnetic run in fifty ended in another state."}, "notes": ["A learned potential took the relaxation's first steps, and DFT finished it. No distortion of lower symmetry was looked for, except any that an order of spins or orbitals brings, so the crystal may be unstable against one.", "The values with spin–orbit coupling rest on a further run, with no atom moved and the spins started along c. All the others leave it out.", "The hull is built from a list of measured and predicted phases of these elements, in the same method. Most of those were relaxed by a learned potential and then loosely by DFT, which in a few left the potential's cell as it was.", "In our tests the cohesive energies of 22 transition metals missed by 0.4 eV per atom on average, and a compound carries its elements' errors in proportion.", "Our list of phases has no other structure of this formula, so none was compared.", "r²SCAN puts the magnetic metals Cr, Fe and Co too low in energy beside many of their compounds, so one that has been made can seem unstable, most of all where that element is among its competing phases. In our tests, the formation energies of CoSb, Co₂P, Zr₂Co, HfCo₂, FeGe, FeSi and Cr₃Si lay about 0.1 to 0.2 eV per atom above measured ones, but those of Pt's alloys with Cr or Fe (CrPt₃, FePt, FePt₃ and Fe₃Pt) lay about as far below.", "r²SCAN can give a metal moments that are too large, or that the real one lacks, and can choose the wrong order."], "caution": "Some of these results are doubtful; see the notes after them.", "values": {"formation_energy_eV_per_atom": -0.582, "energy_above_hull_meV_per_atom": 64, "cohesive_energy_eV_per_atom": 4.4, "band_gap_eV": 0.0, "states_at_fermi_level_per_eV_per_atom": 0.19, "unenhanced_sommerfeld_coefficient_mJ_per_K2_per_mol_of_atoms": 0.44, "density_g_per_cm3": 5.44, "volume_Å3_per_atom": 21.73, "magnetic_order": "antiferromagnetic", "kind_of_order_is_decided_in_this_method": true, "net_moment_μB_per_formula_unit": 0.0, "formation_energy_with_spin_orbit_eV_per_atom": -0.583, "band_gap_with_spin_orbit_eV": 0.0, "states_at_fermi_level_with_spin_orbit_per_eV_per_atom": 0.19, "dimensions_of_bonding": 3, "is_polar": false, "nearest_neighbours_Å": {"Fe–Al": 2.66, "Y–Fe": 2.83, "Al–Sn": 2.94}, "neighbours": {"Y": "1 Fe at 2.83 Å, 4 Sn at 3.10 Å and 6 Al (4 at 3.26 and 2 at 3.57 Å)", "Fe": "6 Al at 2.66 Å and 3 Y at 2.83 Å", "Al": "2 Fe at 2.66 Å, 2 Al at 2.72 Å, 2 Sn at 2.94 Å and 6 Y (4 at 3.26 and 2 at 3.57 Å)", "Sn": "3 Al at 2.94 Å and 6 Y at 3.10 Å"}, "shortest_distances_of_other_pairs_Å": {"Y–Y": 3.88}, "lowest_mixture_of_other_formulas": [{"formula": "YFe4Al8", "space_group": "I4/mmm", "share_of_atoms": 0.361, "formation_energy_eV_per_atom": -0.379, "structure_is_from": "the Materials Project"}, {"formula": "Y5Sn4", "space_group": "Pnma", "share_of_atoms": 0.25, "formation_energy_eV_per_atom": -0.891, "structure_is_from": "the Materials Project"}, {"formula": "YSn", "space_group": "Cmcm", "share_of_atoms": 0.222, "formation_energy_eV_per_atom": -0.853, "structure_is_by_analogy": true}, {"formula": "YAl2", "space_group": "Fd-3m", "share_of_atoms": 0.167, "formation_energy_eV_per_atom": -0.581, "structure_is_from": "the Materials Project"}], "energy_above_that_mixture_meV_per_atom": 64}, "structure": {"cell": {"a": 7.255, "c": 4.29}, "sites": [["Y", "3f", 0.3904, 0, 0], ["Fe", "1a", 0, 0, 0], ["Al", "3g", 0.7838, 0, 0.5], ["Sn", "2d", "1/3", "2/3", 0.5]], "relaxed_in": "r²SCAN", "before_relaxation": {"source": "a calculated one from the Alexandria database", "space_group": "P-62m", "cell": {"a": 7.234, "c": 4.308}, "sites": [["Y", "3f", 0.3859, 0, 0], ["Fe", "1a", 0, 0, 0], ["Al", "3g", 0.7853, 0, 0.5], ["Sn", "2d", "1/3", "2/3", 0.5]]}}, "notes_on_the_results": {"notes": ["The states at the Fermi level are averaged over about 0.1 eV. Its bands overlap so little that this average may be what gives it most of them, so they and the Sommerfeld coefficient are only rough.", "The formation energy is relative to hcp Y (ferromagnetic in r²SCAN, unlike the real metal; the moments lower that metal by about 40 meV per Y atom), ferromagnetic bcc Fe, fcc Al and grey Sn.", "Any gap is under 0.05 eV, as the valence and conduction bands touch or nearly do.", "With spin–orbit coupling any gap is at most 0.03 eV."]}, "run_times": {"relaxation_and_ground_state": ["The learned potential PET-OMat, first guess at the structure, which DFT may not use (9 atoms): 8 s on 4 vCPUs (AMD EPYC).", "r²SCAN single point, 4 runs (9 atoms): from 12 s (324 k-points, light settings) to 31 s (324 k-points, spin-polarised, light settings) on 4 vCPUs (AMD EPYC), summing to 85 s.", "r²SCAN single point, 4 runs (18 atoms, spin-polarised): from 10 s (5×5×5 k-mesh) to 37 s (180 k-points, light settings) on 16 vCPUs (AMD EPYC), summing to 1.8 min.", "r²SCAN relaxation (9 atoms, 243 k-points, 5 steps): 19 s on 4 vCPUs (AMD EPYC).", "r²SCAN relaxation, 7 runs (spin-polarised, 6 steps): from 17 s (9 atoms, 225 k-points) to 36 s (9 atoms, 588 k-points) on 16 vCPUs, summing to 3.1 min.", "r²SCAN single point, 6 runs (9 atoms, spin-polarised): from 37 s (96 k-points) to 95 s (588 k-points) on 4 vCPUs (AMD EPYC), summing to 5.4 min.", "r²SCAN single point (18 atoms, 135 k-points, spin-polarised, light settings): 18 s on 16 vCPUs (AMD EPYC).", "r²SCAN single point with band energies, 4 runs (18 atoms, 5×5×5 k-mesh, spin-polarised): from 13 s (bands at 16 k-points) to 48 s (bands at 180 k-points) on 16 vCPUs (AMD EPYC), summing to 1.8 min.", "r²SCAN single point with density of states (18 atoms, 4×4×4 k-mesh, 8×8×8 k-mesh for the density of states, spin-polarised): 28 s on 16 vCPUs (AMD EPYC).", "r²SCAN+SOC single point with density of states (18 atoms, 4×4×4 k-mesh, 8×8×8 k-mesh for the density of states): 4.2 min on 16 vCPUs (AMD EPYC).", "r²SCAN+SOC single point with band energies (18 atoms, 4×4×4 k-mesh, bands at 11 k-points): 2.6 min on 16 vCPUs (AMD EPYC).", "Together these used 4.3 vCPU-hours."]}}